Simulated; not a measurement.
{"formula": "CsSrCrCl6", "space_group": "P312", "property": "relaxed structure and formation energy", "method": {"name": "r²SCAN+U+rVV10 (U = 1 eV on Cr)", "program": "dft", "known_error": "On oxides and halides with a U in our tests, it missed measured formation enthalpies by 0.03 eV per atom and volumes by 2% on average. Its competing phases and elements may have used any of our builds. Put on one zero, their energies agreed within 0.13 meV per atom in nine of ten, but about one magnetic run in fifty ended in another state."}, "notes": ["A learned potential took the relaxation's first steps, and DFT finished it. No distortion of lower symmetry was looked for, except any that an order of spins or orbitals brings, so the crystal may be unstable against one.", "The hull is built from a list of measured and predicted phases of these elements, in the same method. Most of those were relaxed by a learned potential and then loosely by DFT, which in a few left the potential's cell as it was.", "The energies of the metals with a U, and of O₂, F₂ and Cl₂, each have a shift that is fitted to measured formation enthalpies.", "The formation energy is relative to bcc Cs, fcc Sr (ferromagnetic in r²SCAN+rVV10, unlike the real metal; the moments lower that metal by about 8 meV per Sr atom), Cr's fitted energy and Cl₂'s fitted energy.", "Our list of phases has no other structure of this formula, so none was compared.", "In our tests on five chlorides and bromides, the gap in r²SCAN with a U was up to 1.5 eV too narrow.", "r²SCAN+U+rVV10 can choose the wrong magnetic order, or give one to a crystal that really has none."], "caution": "Some of these results are doubtful; see the notes after them.", "values": {"formation_energy_eV_per_atom": -2.051, "energy_above_hull_meV_per_atom": 92, "band_gap_eV": 3.1, "gap_is_direct": true, "least_direct_gap_eV": 3.1, "density_g_per_cm3": 2.64, "volume_Å3_per_atom": 33.94, "magnetic_order": "ferromagnetic", "kind_of_order_is_decided_in_this_method": false, "net_moment_μB_per_formula_unit": 3.0, "dimensions_of_bonding": 3, "is_polar": false, "nearest_neighbours_Å": {"Cr–Cl": 2.37, "Sr–Cl": 2.87, "Cs–Cl": 3.42}, "neighbours": {"Cs": "6 Cl at 3.42 Å [CsCl₆ octahedron, angles 81 to 107°]", "Sr": "6 Cl at 2.87 Å [SrCl₆ octahedron, angles 72 to 98°]", "Cr": "6 Cl at 2.37 Å [CrCl₆ octahedron]", "Cl": "1 Cr at 2.37 Å, 1 Sr at 2.87 Å and 1 Cs at 3.42 Å"}, "lowest_mixture_of_other_formulas": [{"formula": "Cs3Cr2Cl9", "space_group": "P6_3/mmc", "share_of_atoms": 0.518, "formation_energy_eV_per_atom": -1.889, "structure_is_from": "the Materials Project"}, {"formula": "SrCl2", "space_group": "Pnma", "share_of_atoms": 0.333, "formation_energy_eV_per_atom": -2.857, "structure_is_by_analogy": true}, {"formula": "CrCl3", "space_group": "R-3", "share_of_atoms": 0.148, "formation_energy_eV_per_atom": -1.428, "structure_is_from": "the Materials Project"}], "energy_above_that_mixture_meV_per_atom": 92}, "structure": {"cell": {"a": 6.931, "c": 7.342}, "sites": [["Cs", "1a", 0, 0, 0], ["Sr", "1d", "1/3", "2/3", 0.5], ["Cr", "1f", "2/3", "1/3", 0.5], ["Cl", "6l", 0.3934, 0.0542, 0.6904]], "relaxed_in": "r²SCAN+U+rVV10 (U = 1 eV on Cr)", "before_relaxation": {"source": "a calculated one from the Alexandria database", "space_group": "P312", "cell": {"a": 7.027, "c": 7.533}, "sites": [["Cs", "1a", 0, 0, 0], ["Sr", "1d", "1/3", "2/3", 0.5], ["Cr", "1f", "2/3", "1/3", 0.5], ["Cl", "6l", 0.3973, 0.0554, 0.6863]]}}, "notes_on_the_results": {"notes": ["The lowest orders that were compared lie within 1 meV per magnetic atom of each other, so in this method the crystal would order only below about 10 K, if at all, unless other pairs of spins couple more strongly.", "Through its 6 Cl, Sr shares edges with 3 Cr. Through its 6 Cl, Cr shares edges with 3 Sr. That count leaves out Cs.", "The SrCl₂ in the mixture lies 9 meV per atom below a measured form, which is in space group Fm-3m (COD 1541509).", "The magnetic order is undecided, since the lowest states are too close to rank with confidence.", "The gap depends on the order: in r²SCAN+U+rVV10 and on the same k-points, another state, with opposed spins and no net moment, has a gap that is 0.05 eV wider.", "Occupations of the d shells' natural orbitals, out of 1 for each spin, with U = 1 eV on Cr: Cr, majority 0.98 × 3, 0.36 × 2 and minority 0.25 × 2, 0.08 × 3.", "The band gap is direct, at a point near k = (0.67, −0.33, 0.08). Both edges of the gap belong to the majority spin. Here k is in the reciprocal axes of the conventional cell."]}, "run_times": {"relaxation_and_ground_state": ["The learned potential PET-OMat, first guess at the structure, which DFT may not use (9 atoms): 7 s on 4 vCPUs (Intel Xeon).", "r²SCAN+U+rVV10 single point, 8 runs: from 8 s (9 atoms, 3×3×3 k-mesh, light settings) to 27 s (9 atoms, 150 k-points, spin-polarised) on 4 vCPUs (Intel Xeon), summing to 2.4 min.", "r²SCAN+U+rVV10 single point (18 atoms, 75 k-points, spin-polarised): 10 s on 16 vCPUs (Intel Xeon).", "r²SCAN+U+rVV10 relaxation (9 atoms, 48 k-points, spin-polarised, 6 steps): 11 s on 16 vCPUs (Intel Xeon).", "r²SCAN+U+rVV10 single point with band energies, 3 runs (9 atoms, 150 k-points, spin-polarised): from 12 s (bands at 7 k-points) to 19 s (bands at 36 k-points) on 16 vCPUs (Intel Xeon), summing to 44 s.", "Together these used 27 vCPU-minutes."]}}